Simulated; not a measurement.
{"formula": "BiOI", "space_group": "P4/nmm", "property": "an insulator's optical gap, which is its quasiparticle gap less the exciton's binding", "method": {"name": "G₀W₀ with the Wannier–Mott model, starting from the crystal as relaxed in r²SCAN+rVV10", "program": "dft", "as_run": ["Optical gap by G₀W₀, with the Wannier–Mott model in place of the Bethe–Salpeter equation, in the DFT code, from r²SCAN's states on its structure from r²SCAN+rVV10. Spin–orbit coupling, phonons and the ions' screening are left out."], "by_quantity": ["optical gap: G₀W₀ and the Wannier–Mott model, for the lowest exciton, which may be dark or indirect; estimated for the indirect exciton, with the direct one at 2.96 eV, and with the binding by the Wannier–Mott model"], "in_general": "The lowest singlet exciton's binding energy is taken off G₀W₀'s gap from r²SCAN, which copper can make 1 eV too low. Spin–orbit coupling, phonons and the ions' screening are left out. The result missed 45 measured optical gaps above 3 eV by 0.4 eV on average, against HSE06's 0.8. It was 0.3 eV too high in d⁰ and f⁰ oxides under 5 eV, probably partly because our basis is incomplete, and averaged 0.3 too low above 5 eV. The DFT code calculates the quasiparticle levels and solves the equation. Our own scripts extrapolate both in k-points and basis, subtract the binding from the gap, and use the Wannier–Mott formula for an exciton that is too wide.", "caveats": ["No parameter was fitted to measurement, but r²SCAN is G₀W₀'s usual start here because it came nearest to measured gaps in tests, which may have included this crystal."]}, "notes": ["Optical gap by G₀W₀, with the Wannier–Mott model in place of the Bethe–Salpeter equation, in the DFT code, from r²SCAN's states on its structure from r²SCAN+rVV10. Spin–orbit coupling, phonons and the ions' screening are left out."], "caution": "Some of these results are doubtful; see the notes after them.", "structure": {"origin_choice": 2, "cell": {"a": 3.991, "c": 9.24}, "sites": [["Bi", "2c", 0.25, 0.25, 0.1318], ["O", "2a", 0.75, 0.25, 0], ["I", "2c", 0.25, 0.25, 0.6689]], "relaxed_in": "r²SCAN+rVV10", "starting_structure": "a measured one from the Crystallography Open Database"}, "values": {"optical_gap_by_G₀W₀_and_the_Wannier–Mott_model_in_eV": "2.69 (estimated for the indirect exciton, with the direct one at 2.96 eV, and with the binding by the Wannier–Mott model)", "energy_of_the_lowest_direct_exciton_by_G₀W₀_and_the_Wannier–Mott_model_in_eV": 2.96, "excess_of_the_least_direct_gap_over_the_band_gap_by_G₀W₀_before_the_exciton_in_eV": 0.27, "binding_energy_of_the_exciton_that_the_optical_gap_counts_in_eV": "0.07 (by the Wannier–Mott model)", "band_gap_by_G₀W₀_before_the_exciton_in_eV": 2.76, "is_found_to_have_a_dark_or_weak_lowest_exciton_with_no_bright_line_within_0.4_eV_(counted_as_no_if_its_brightness_isn't_calculated)": false}, "notes_on_the_results": {"notes": ["Band gap by G₀W₀: 2.76 eV, indirect, from a point near k = (0.4, 0, 0.47) to Z. The least direct gap is 3.03 eV, at Z. Here k is in the reciprocal axes of the conventional cell.", "The exciton is too wide for the equation's k-meshes, so its binding there isn't settled. The Wannier–Mott model stands in, with r²SCAN's masses and an electronic permittivity of 6.99 by perturbation theory. It gives a binding energy of 0.07 eV. The exciton's brightness isn't calculated.", "Optical gap: 2.69 eV, with a numerical error of about 0.08 eV. That is an estimate of the indirect exciton's energy. Only the direct exciton is calculated, which lies at 2.96 eV, and the indirect one is taken to be bound as strongly. Light makes an indirect exciton only with a phonon, so absorption begins weakly.", "Spin–orbit coupling narrows r²SCAN's gap by 0.41 eV, which isn't included."], "on_the_method": {"caveats": ["The exciton is too wide for the equation's k-meshes, so its binding there isn't settled. The Wannier–Mott model stands in, with r²SCAN's masses and an electronic permittivity of 6.99 by perturbation theory. It gives a binding energy of 0.07 eV.", "Optical gap: 2.69 eV, with a numerical error of about 0.08 eV. That is an estimate of the indirect exciton's energy."], "uncertainty_of_the_calculation": {"optical gap": "0.08 eV"}}}, "run_times": {"this_calculation": ["G₀W₀@r²SCAN quasiparticle energies with their ground state, 6 runs (6 atoms): from 24 s (4 k-points, 372 bands, 100 eV screening cutoff) to 7.6 min (4 k-points, 1,447 bands, 260 eV screening cutoff) on 4 vCPUs, summing to 15 min.", "r²SCAN+rVV10 single point with band energies (6 atoms, 64 k-points, bands at 6 k-points): 8 s on 4 vCPUs (Intel Xeon).", "r²SCAN single point, 2 runs (6 atoms): 4 s (64 k-points) and 9 s (256 k-points) on 4 vCPUs.", "r²SCAN single point with band energies, 7 runs (6 atoms): from 2 s (64 k-points, bands at 4 k-points) to 19 s (256 k-points, bands at 53 k-points) on 4 vCPUs, summing to 54 s.", "r²SCAN DFPT permittivity and Born charges with their ground state (6 atoms, 144 k-points, 768-point k-mesh for the field's response in a reduced basis): 4.0 min on 4 vCPUs (AMD EPYC).", "BSE@r²SCAN singlet and triplet excitons with their ground state and RPA screening, 4 runs (6 atoms, 5 valence and 2 conduction bands, 118 empty bands in the screening, 50 eV screening cutoff): from 8 s (50 k-points) to 5.4 min (400 k-points) on 16 vCPUs, summing to 6.4 min.", "r²SCAN+SOC single point with band energies (6 atoms, 64 k-points, with a search for the band edges over many further k-points): 35 s on 16 vCPUs (AMD EPYC).", "Together these used 3.2 vCPU-hours."]}}